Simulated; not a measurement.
{"formula": "Sr5Ca5Mg2", "space_group": "C2/m", "property": "orbital make-up of the electronic states", "method": {"name": "r²SCAN, with Löwdin's projections of the states", "program": "our DFT code", "known_error": "In our tests on 61 crystals, our DFT code and VASP agreed within 0.05 eV on a centre and 1 point on a share nine times in ten, but another choice of orbitals often changes a share by 10 to 60% of itself, and typically moves a centre by 0.1 eV, or by 0.3 for an early metal's d and 0.7 for a metal's p."}, "notes": ["Our DFT code projects the states on free atoms' orbitals, made orthogonal by Löwdin's method, and our own script averages over energy, so counts and shares are approximate.", "Densities of states are of both spins, and are converged to about 5%, except beside narrow peaks and in dips. Those at the Fermi level are averaged over about 0.1 eV, so beside a steep edge they take in its tail.", "The rest of the states lies in shells that aren't named, such as most elements' outer s, or in no orbital, as between the atoms. Most metals' empty p shells aren't projected on, so their neighbours' counts and shares take in part of that weight.", "The empty d shells of Sr and Ca are projected on for the shares, and not for the counts.", "The d shells of Sr and Ca are wide enough to take in part of the neighbours' states, so their weight at the Fermi level can be too high."], "structure": {"cell": {"a": 17.733, "b": 5.952, "c": 11.7, "beta": 120.5}, "sites": [["Sr", "2a", 0, 0, 0], ["Sr", "4i", 0.1074, 0, 0.7901], ["Sr", "4i", 0.1647, 0, 0.4935], ["Ca", "2d", 0, 0.5, 0.5], ["Ca", "4i", 0.2457, 0, 0.21], ["Ca", "4i", 0.424, 0, 0.7725], ["Mg", "4i", 0.3478, 0, 0.9958]], "relaxed_in": "r²SCAN", "starting_structure": "a calculated one from the Alexandria database"}, "values": {"states_at_the_fermi_level_per_eV_per_atom": 1.15, "mean_states_per_eV_per_atom_in_ranges_from_the_fermi_level": {"−1.5 to 0 eV": 0.76, "−0.3 to 0 eV": 1.05, "0 to 0.3 eV": 1.22, "0 to 1.5 eV": 1.36}, "shares_at_the_fermi_level_percent": {"Sr 4d": 41, "Ca 3d": 29, "the rest": 29}, "states_at_the_fermi_level_per_eV_per_atom_of_its_element": {"Sr 4d": 1.14, "Ca 3d": 0.81}}, "ground_state": {"method": "r²SCAN", "program": "our DFT code", "energy_above_hull_meV_per_atom": 65, "magnetic_order": "none"}, "notes_on_the_results": {"notes": ["This analysis names no shell of its elements.", "Within 1.5 eV of the Fermi level the density of states, per eV and atom and averaged over about 0.1 eV, is highest (1.75) at +0.85 eV. Within 1.5 eV of the Fermi level it is lowest (0.50) at the lower end of that range."]}, "run_times": {"this_property": ["Our DFT code, r²SCAN single point with density of states (12 atoms, 7×7×7 k-mesh, 13×13×13 k-mesh for the density of states): 3.1 min on 16 vCPUs (Intel Xeon)."]}}